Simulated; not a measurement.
{"material": "amorphous Sb₁₂Te₅₄Se₃₄", "family": "selector and phase-change alloys", "design": {"base": "Te", "second": "Sb", "second_percent": 12, "third": "Se", "third_percent": 34, "fourth": null, "fourth_percent": 0}, "nominal_atomic_percent": {"Sb": 12.0, "Se": 34.0, "Te": 54.0}, "method": "One cell of this glass. A learned potential (a NEP) made a melt of about 100 atoms at 1400 K. The DFT code then cooled it on r²SCAN+rVV10's own forces, from 1200 to 300 K at 14 K/ps under 0.3 GPa, at Γ, with large-core PAW datasets, a cutoff of 300 eV, a smearing of 0.15 eV, steps of 10 fs and a loose convergence of the electrons. It then relaxed the atoms and the volume at 0 K, with its usual datasets. One cell's values scatter about the glass's. The load was chosen to bring six trial glasses near their measured densities when a learned potential cooled them. So fast a quench leaves more disorder than a real glass has, and the composition may really crystallise or unmix. The DFT code calculated the cells in r²SCAN+rVV10 at Γ, without spin. A cell counts as relaxed if no force is over 0.15 eV/Å. A learned potential proposes how the ions follow a strain or a field, and directions in which it slides are pinned. That can leave one cell's modulus a fifth too high. The moduli are Voigt's averages, an upper bound. Neighbours are counted within 0.4 Å of the sum of their covalent radii but not across four-membered rings, and their means are over the atoms. The mean bond length averages each kind of bond's median. The formation energy is from the elements' crystals, in the same build and at the same cutoff but on their own k-meshes, with no correction. The electrons' responses are plain r²SCAN's. ε∞ and the Born charges are by perturbation theory, on a shifted 2×2×2 mesh. The spectrum is the DFT code's, of independent electrons on a 2×2×2 mesh, with the empty bands raised by HSE06's shift. Tauc's line is fitted where α is 100,000 to 400,000 per cm. The index is at 1550 nm, from that spectrum alone. The index leaves out the defects' absorption, below the Tauc gap or under 0.25 eV in r²SCAN. From that cut up to the foot of the range of Tauc's fit, or to 0.2 eV above the cut if that is higher, ε₂ is capped by a curve of Tauc's form, (1 − cut/E)², which is scaled to meet the spectrum there, so that ε₂ falls to zero with no step. That shape is a choice. The cut, and the share of ε₂ that the cap keeps, are the whole glass's. A nearly gapless cell's index can be a fifth from the others'. In plain r²SCAN this cell's gap is 0.80 eV at Γ, but 0.67 eV on the spectrum's mesh, so a gap at Γ overstates its band gap.", "check_against_measurements": "None of these values has been checked against measurements.", "atoms_in_the_cell": {"Sb": 12, "Se": 34, "Te": 54}, "density_g_per_cm3": 5.368, "youngs_modulus_gpa": null, "mean_coordination": 2.26, "mean_bond_length_angstrom": 2.695, "formation_energy_ev_per_atom": 0.026, "static_dielectric_constant": 26.0, "refractive_index": 3.894, "tauc_gap_ev": 0.932, "bulk_modulus_gpa": null, "shear_modulus_gpa": null, "electronic_dielectric_constant": 14.235, "hse06_gap_between_levels_at_gamma_ev": 1.108, "failures": [], "structure_relaxed_by_dft": {"cubic_cell_side_angstrom": 15.057, "positions_angstrom": {"Sb": [[14.964, 0.539, 1.309], [1.188, 4.476, 0.225], [8.176, 9.889, 5.305], [3.095, 13.562, 0.458], [6.976, 4.223, 13.342], [12.614, 11.975, 11.333], [8.731, 10.729, 11.873], [7.526, 12.711, 2.652], [12.427, 11.815, 3.859], [4.814, 12.869, 9.474], [14.333, 13.27, 7.478], [10.454, 10.495, 8.361]], "Se": [[8.439, 14.549, 8.603], [6.837, 11.175, 9.479], [14.383, 3.377, 1.594], [6.384, 11.615, 0.57], [0.77, 12.899, 1.405], [11.109, 8.076, 2.214], [9.902, 10.25, 14.373], [8.325, 3.212, 8.055], [4.068, 13.441, 11.912], [4.917, 5.123, 8.736], [11.913, 9.2, 13.591], [4.363, 14.369, 2.696], [11.748, 2.668, 9.603], [2.106, 0.884, 14.921], [7.156, 5.477, 0.577], [14.331, 7.359, 4.04], [5.747, 0.325, 14.336], [9.361, 1.064, 0.133], [10.164, 8.99, 10.603], [2.028, 14.902, 9.309], [10.315, 4.115, 1.86], [13.05, 10.615, 8.413], [14.431, 13.17, 4.799], [10.186, 12.86, 11.269], [3.075, 10.182, 13.072], [2.871, 10.074, 1.672], [10.23, 3.888, 12.984], [13.388, 14.307, 10.264], [3.768, 2.344, 11.709], [9.321, 10.84, 3.092], [1.671, 6.613, 1.555], [3.496, 3.622, 6.364], [10.453, 8.562, 6.606], [7.203, 6.235, 11.702]], "Te": [[0.447, 0.062, 11.521], [7.149, 1.537, 1.267], [6.497, 8.208, 13.122], [10.032, 1.732, 5.207], [6.962, 13.763, 6.676], [12.386, 3.729, 14.571], [2.08, 3.707, 10.315], [0.215, 5.218, 5.115], [0.547, 0.809, 7.461], [5.64, 11.32, 4.394], [6.529, 1.036, 5.281], [8.828, 5.668, 7.996], [12.841, 6.583, 8.257], [10.223, 1.819, 11.544], [8.504, 3.475, 3.533], [2.702, 10.463, 9.575], [9.862, 13.592, 0.38], [14.609, 9.065, 11.579], [1.255, 6.885, 11.12], [2.57, 11.261, 6.931], [7.094, 13.282, 13.821], [13.091, 8.99, 0.829], [8.446, 7.765, 15.019], [10.484, 12.677, 5.714], [1.775, 12.439, 12.496], [4.301, 6.303, 1.157], [1.016, 8.968, 13.957], [6.741, 14.892, 10.513], [1.289, 9.084, 5.743], [4.186, 8.062, 9.489], [14.918, 3.118, 11.888], [4.161, 4.043, 13.652], [13.03, 3.848, 5.864], [4.457, 4.9, 3.62], [1.232, 11.036, 3.462], [4.367, 1.461, 7.014], [3.332, 2.804, 2.066], [6.478, 6.226, 6.402], [0.521, 6.157, 8.49], [4.952, 9.004, 2.879], [13.522, 12.517, 13.95], [13.352, 0.222, 13.882], [7.617, 7.448, 4.06], [1.522, 1.853, 3.908], [6.421, 8.947, 8.04], [12.459, 1.724, 4.014], [2.719, 14.444, 4.582], [11.73, 14.426, 7.432], [11.433, 5.147, 10.169], [11.769, 5.791, 3.156], [13.43, 9.016, 6.093], [12.054, 14.097, 2.177], [14.144, 5.534, 13.217], [6.154, 3.087, 9.525]]}}, "notes_on_the_results": {"why_null": "Values of youngs_modulus_gpa, bulk_modulus_gpa and shear_modulus_gpa that aren't known to be sound are left out."}, "run_times": ["melt and quench on a learned NEP in LAMMPS, and an anneal on PET-MAD-S 1.6, of which only 4 hot melts are used here, 6 runs (100 atoms): 1,033 to 1,471 s each on 4 vCPUs (AMD EPYC).", "r²SCAN+rVV10 dynamics in the DFT code, for one of a quench's four stages, 16 runs (100 atoms): 186 to 323 s each on one H100.", "r²SCAN+rVV10 relaxation, 4 runs (100 atoms): 168 to 361 s each on 8 vCPUs (AMD EPYC).", "r²SCAN optical spectrum and HSE06 levels in the DFT code, 4 runs (100 atoms): 135 to 336 s each on 16 vCPUs (AMD EPYC, Intel Xeon).", "r²SCAN+rVV10 elastic constants in the DFT code, with the ions' moves proposed by the learned potential PET-MAD-S 1.6, 4 runs (100 atoms): 411 to 465 s each on 16 vCPUs (AMD EPYC, Intel Xeon).", "r²SCAN response to a field in the DFT code, 4 runs (100 atoms): 24 to 42 s each on one H100.", "r²SCAN+rVV10 force constants in the DFT code, along moves proposed by the learned potential PET-MAD-S 1.6, 4 runs (100 atoms): 218 to 274 s each on 16 vCPUs (AMD EPYC)."]}